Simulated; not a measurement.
{"formula": "Ba2MgSb2", "space_group": "Cmc2_1", "property": "dielectric response", "method": {"name": "r²SCAN perturbation theory for the field, and r²SCAN+rVV10 finite displacements for the vibrations, at 0 K", "program": "dft", "known_error": "In our tests against measurements, in r²SCAN, electronic permittivities of main-group and closed-shell compounds were typically 4% too high (65 crystals), and static ones under 20 were 4% off (85, mostly measured at room temperature)."}, "notes": ["In our tests on crystals that have gaps under 1.5 eV and no Pb or Bi, the electronic permittivity was up to 40% off.", "The indices and the reflectance, at normal incidence, hold well below the gap and above the vibrations, and the polarisability is by Clausius and Mossotti's relation. A single permittivity is a mean over directions, and the single index and the reflectance follow from the mean electronic permittivity. The principal indices are listed lowest first, and the birefringence is their spread.", "Tensors have x along a and y in the plane of a and b, and a Born tensor is that of the atom at its site's listed position, with a row for each direction of the field. An element's sites are numbered in the structure's order.", "The listed frequencies are harmonic, at Γ and transverse, with each degenerate set given once. Stability away from Γ wasn't calculated.", "The static permittivity is for a cell that keeps its shape, so it leaves out any part from a piezoelectric strain.", "The values leave out spin–orbit coupling.", "The remaining notes are on the crystal's structure and ground state.", "Without spin–orbit coupling, a narrow gap in r²SCAN+rVV10 of a compound of Sb, Te, Hg or Tl can be too wide as well as too narrow.", "With spin–orbit coupling a gap in r²SCAN+rVV10 is usually too narrow, so it needn't be nearer the real one than the gap without."], "caution": "Some of these results are doubtful; see the notes after them.", "values": {"static_permittivity": 14.8, "electronic_permittivity": 8.66, "ionic_permittivity": 6.19, "refractive_index": 2.94, "principal_refractive_indices": [2.879, 2.955, 2.993], "birefringence": 0.115, "reflectance_below_the_gap": 0.243, "electronic_polarisability_Å3_per_formula_unit": 32.7, "static_permittivity_tensor": [[14.8, 0, 0], [0, 14.9, 0], [0, 0, 14.8]], "electronic_permittivity_tensor": [[8.96, 0, 0], [0, 8.29, 0], [0, 0, 8.73]], "born_charges_e": [{"site": "Ba1", "mean": 2.17, "tensor": [[2.39, 0, 0], [0, 1.5, -0.11], [0, -0.12, 2.63]]}, {"site": "Ba2", "mean": 2.49, "tensor": [[2.37, 0, 0], [0, 3.11, -0.61], [0, -0.61, 1.98]]}, {"site": "Mg", "mean": 1.74, "tensor": [[2.06, 0, 0], [0, 1.48, -0.09], [0, 0.18, 1.67]]}, {"site": "Sb1", "mean": -3.16, "tensor": [[-3.41, 0, 0], [0, -3.18, -0.15], [0, -0.05, -2.91]]}, {"site": "Sb2", "mean": -3.23, "tensor": [[-3.41, 0, 0], [0, -2.92, 0.44], [0, 0.1, -3.37]]}], "infrared_active_frequencies_cm-1": [50, 58, 62, 65, 69, 84, 92, 93, 99, 101, 103, 107, 107, 114, 115, 119, 123, 151, 177, 223, 229, 234], "permittivity_that_each_adds": [0.1, 0.07, 0.07, 0.0, 0.04, 0.32, 0.26, 0.79, 0.64, 0.46, 0.0, 0.07, 0.03, 1.25, 0.06, 0.5, 0.28, 0.62, 0.04, 0.17, 0.04, 0.36], "other_optical_frequencies_cm-1": [54, 78, 90, 99, 235], "highest_polar_longitudinal_frequency_cm-1": 249}, "structure": {"cell": {"a": 4.901, "b": 18.34, "c": 8.477}, "sites": [["Ba", "4a", 0, 0.0351, 0], ["Ba", "4a", 0, 0.2049, 0.3244], ["Mg", "4a", 0, 0.408, 0.1448], ["Sb", "4a", 0, 0.1673, 0.7211], ["Sb", "4a", 0, 0.4393, 0.7956]], "relaxed_in": "r²SCAN+rVV10", "starting_structure": "a calculated one from the Open Quantum Materials Database"}, "ground_state": {"method": "r²SCAN+rVV10", "program": "dft", "energy_above_hull_meV_per_atom": 5, "magnetic_order": "none"}, "notes_on_the_results": {"notes": ["The least direct gap is only 1.25 eV in r²SCAN+rVV10, whose gaps are usually too narrow, so the electronic permittivity and the figures that grow with it may be too large. In our tests r²SCAN's ε∞ was 7% above measurement in GaAs, but 29% in Cu₂O, whose band edge has d states.", "Of the 6.19 that the ions add to the mean permittivity, 1.25 comes from the vibration at 114 cm⁻¹ (kinetic energy 57% Sb and 43% Ba), 0.79 from that at 93 cm⁻¹ (63% Ba and 35% Sb) and 0.64 from that at 99 cm⁻¹ (66% Sb and 32% Ba). The lowest vibration that adds 0.1 or more is at 50 cm⁻¹ (51% Ba and 48% Sb), and adds 0.10. The polar vibrations' mean frequency, weighted by what each adds and taken over inverse squares, is 104 cm⁻¹.", "The lowest optical vibration's kinetic energy is 51% Ba and 48% Sb, and the highest one's 91% Mg.", "The remaining notes are on the crystal's structure and ground state.", "The crystal lies 5 meV per atom above another structure of this formula, one built by analogy with a form of Ba₂ZnSb₂, in space group Ibam."]}, "run_times": {"this_property": ["r²SCAN+rVV10 finite-difference Γ-point phonons with their ground state (10 atoms, 60 k-points): 2.6 min on 16 vCPUs (Intel Xeon).", "r²SCAN DFPT permittivity and Born charges with their ground state (10 atoms, 60 k-points, 225-point k-mesh for the density and further k-points of its own for the field's response): 85 s on 16 vCPUs (Intel Xeon).", "Together these used 65 vCPU-minutes."]}}